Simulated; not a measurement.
{"title": "The residual resistivity of Ir (fcc) with Hf on sites of Ir, 2.9 for each 100 of all its sites", "composition, at.%": {"Ir": 97.1, "Hf": 2.9}, "the perfect crystal": "Ir (fcc), Fm-3m (225)", "series": ["The residual resistivity of Ir (fcc) with Hf on sites of Ir", "The residual resistivity of Ir (fcc) with defects, about 3 for each 100 of all the crystal's sites", "The residual resistivity of metals with Hf on sites of the host, about 3 for each 100 of all the crystal's sites"], "method": "The Kubo–Greenwood formula, summed by our own script on the levels and velocities of plane-wave PAW DFT in VASP 6.6.1, in r²SCAN, PBEsol and LDA, all on structures that PBEsol relaxed at 400 eV on 2×2×2 k-points. Each method has one self-consistent run on each cell, on 8 other inequivalent k-points, at 400 eV, with a Gaussian smearing of 0.1 eV and the PBE PAW datasets Hf_pv and Ir. The runs have no spin, and no moments were tried. A periodic cell conducts perfectly by itself, so each one's conductivity, as a mean over directions, was summed with an added scattering rate η of 0.1 to 0.5 eV (a Lorentzian's half width), and fitted to 1/(ρ + aη) + cη. The result is the cells' mean ρ, and the extrapolation is our own. The atoms are at rest, so it leaves out phonons, as well as grain boundaries, surfaces, spin–orbit coupling and localisation beyond the cell.", "structures found by": "Three supercells of different shapes each had 208 Ir sites. In each, 6 random Ir atoms were replaced by Hf. Each cell was shaken and relaxed on the learned potential PET-MAD, and PBEsol then relaxed its atoms and its cell. The disorder is frozen in, and wasn't annealed. We didn't calculate whether the crystal would hold so much, or would hold it in this form, so a real film may instead have other defects, clusters or a second phase.", "our tests": "We compared about 680 of our results with about 3 defects for each 100 sites, in PBEsol, with the dilute limit by another method and program, which they needn't match exactly. In hosts with ample carriers, about 530 defects with no spin gave a median of 0.99 times that limit, with four fifths between 0.78 and 1.22 times, and all between 0.3 and 2.5. Another 70 weak scatterers, whose limit is under 5 µΩ·cm, gave 0.8 to 2.3 times, and 34 that were run with spin 0.2 to 1.9. In semimetals and other hosts with few carriers, 46 gave 0.1 to 3.3 times. That leaves out the cases that we call unresolved and ten whose guests lay in another place, and no larger amount was compared. The functionals share these errors, so their spread is no bound on them.", "lab check": "This method narrowly passed its lab check on crystals. r²SCAN (or PBEsol, for three with moments) was off by a factor of 1.32 on average, where our limit for passing is 1.35, against the measured residual resistivities of 21 crystals with 2 to 26% of vacancies or solutes. It gave 0.6 to 1.3 times the measured value, but 3.5 times for one nitride whose perfect crystal is unstable. It put in the right order all ten pairs that differ only in amount, and whose measured values differ by over 20%. None had interstitials or exchanged atoms, and none was of NiAl, TiN, Ru, Mo, Rh or Ir.", "doubts": ["Spin–orbit coupling, which these values lack, raised the resistivity of a lone defect of their sort by 20% in our other runs."], "results": {"r²SCAN": {"the residual resistivity, in µΩ·cm": 9.7, "the same from each cell alone, µΩ·cm": [9.1, 10.2, 9.8], "the same from η of 0.2 to 0.6 eV, µΩ·cm": 10.4, "the same for the perfect crystal, which should give zero, µΩ·cm": 0.1, "states at the Fermi level, per eV and atom": 0.83, "the perfect crystal's states there": 0.81}, "PBEsol": {"the residual resistivity, in µΩ·cm": 9.1, "the same from each cell alone, µΩ·cm": [8.4, 9.8, 9.1], "the same from η of 0.2 to 0.6 eV, µΩ·cm": 9.8, "the same for the perfect crystal, which should give zero, µΩ·cm": 0.1, "states at the Fermi level, per eV and atom": 0.88, "the perfect crystal's states there": 0.84}, "LDA": {"the residual resistivity, in µΩ·cm": 9.3, "the same from each cell alone, µΩ·cm": [8.6, 9.9, 9.3], "the same from η of 0.2 to 0.6 eV, µΩ·cm": 10, "the same for the perfect crystal, which should give zero, µΩ·cm": 0.1, "states at the Fermi level, per eV and atom": 0.87, "the perfect crystal's states there": 0.84}}, "the methods' range, as % of their mean": 6, "the resistivity over the number of defects for each 100 of all the sites, µΩ·cm": {"r²SCAN": 3.4, "PBEsol": 3.2, "LDA": 3.2}, "each element's rough share of the states at the Fermi level within the atoms' spheres, in r²SCAN, %": {"Ir": 99, "Hf": 1}, "the relaxed cells, in PBEsol": {"density, g/cm³": 22.4, "the perfect crystal's density, g/cm³": 22.6, "swelling over the perfect crystal with as many sites, % by volume (unsure by 0.5 points or more)": 0.9, "the largest principal strain of any cell against the perfect crystal, at equal volumes, % (unsure by up to 2 points)": 0.1, "rms move of the atoms from their sites, Å": 0.03, "shortest and typical distance from an atom of the first element to the nearest of the second, Å": {"Hf–Hf": [2.9, 4.52], "Hf–Ir": [2.65, 2.71], "Ir–Ir": [2.64, 2.69]}}, "the first cell": {"vectors, Å": [[3.846, -9.614, 9.612], [3.845, -7.695, -11.538], [13.453, 5.767, 0.001]], "atoms, Å": [["Hf", 15.37, -0.01, -3.85], ["Hf", 11.54, -7.69, 7.68], ["Hf", 3.85, -1.99, -1.97], ["Hf", 11.53, 1.92, 1.93], ["Hf", 3.85, 0.14, 0.0], ["Hf", 3.84, -1.99, 1.97], ["Ir", 17.31, -3.84, -9.59], ["Ir", 17.31, -5.79, -7.67], ["Ir", 17.3, -7.69, -5.77], ["Ir", 15.38, -11.54, -3.85], ["Ir", 17.3, -9.61, -3.84], ["Ir", 19.22, -7.7, -3.84], ["Ir", 15.4, -13.41, -1.91], ["Ir", 17.31, -11.53, -1.92], ["Ir", 19.22, -9.61, -1.92], ["Ir", 11.56, -5.75, -9.61], ["Ir", 13.44, -3.82, -9.61], ["Ir", 15.38, -1.93, -9.61], ["Ir", 9.63, -9.62, -7.67], ["Ir", 11.55, -7.7, -7.67], ["Ir", 13.44, -5.77, -7.67], ["Ir", 15.38, -3.86, -7.69], ["Ir", 9.61, -11.54, -5.77], ["Ir", 11.56, -9.62, -5.75], ["Ir", 13.46, -7.69, -5.76], ["Ir", 15.38, -5.77, -5.77], ["Ir", 17.28, -3.85, -5.74], ["Ir", 9.62, -13.46, -3.85], ["Ir", 11.51, -11.52, -3.84], ["Ir", 13.46, -9.62, -3.84], ["Ir", 15.37, -7.7, -3.85], ["Ir", 17.29, -5.78, -3.84], ["Ir", 9.58, -15.35, -1.92], ["Ir", 11.54, -13.46, -1.92], ["Ir", 13.45, -11.54, -1.92], ["Ir", 15.38, -9.61, -1.93], ["Ir", 17.29, -7.7, -1.92], ["Ir", 15.36, -11.49, 0.02], ["Ir", 17.31, -9.61, 0.0], ["Ir", 19.22, -7.69, 0.01], ["Ir", 5.77, -7.67, -9.61], ["Ir", 7.67, -5.75, -9.57], ["Ir", 9.62, -3.84, -9.61], ["Ir", 5.74, -9.62, -7.67], ["Ir", 7.69, -7.68, -7.68], ["Ir", 9.62, -5.77, -7.69], ["Ir", 11.54, -3.84, -7.69], ["Ir", 13.46, -1.92, -7.69], ["Ir", 15.37, 0.0, -7.68], ["Ir", 5.79, -11.55, -5.75], ["Ir", 7.69, -9.61, -5.78], ["Ir", 9.61, -7.7, -5.77], ["Ir", 11.51, -5.78, -5.75], ["Ir", 13.45, -3.85, -5.77], ["Ir", 15.37, -1.92, -5.76], ["Ir", 7.69, -11.53, -3.85], ["Ir", 9.62, -9.62, -3.85], ["Ir", 11.53, -7.7, -3.84], ["Ir", 13.46, -5.77, -3.85], ["Ir", 15.38, -3.84, -3.85], ["Ir", 7.67, -13.42, -1.92], ["Ir", 9.61, -11.54, -1.92], ["Ir", 11.53, -9.61, -1.92], ["Ir", 13.45, -7.69, -1.92], ["Ir", 15.38, -5.77, -1.93], ["Ir", 17.3, -3.85, -1.92], ["Ir", 7.67, -15.36, 0.0], ["Ir", 9.61, -13.45, 0.0], ["Ir", 11.53, -11.54, 0.0], ["Ir", 13.45, -9.61, 0.0], ["Ir", 15.37, -7.69, -0.01], ["Ir", 17.3, -5.77, -0.01], ["Ir", 13.46, -11.53, 1.92], ["Ir", 15.35, -9.61, 1.9], ["Ir", 17.29, -7.69, 1.92], ["Ir", 3.82, -7.69, -7.67], ["Ir", 5.79, -5.77, -7.7], ["Ir", 7.7, -3.82, -7.67], ["Ir", 5.77, -7.7, -5.77], ["Ir", 7.69, -5.75, -5.75], ["Ir", 9.62, -3.85, -5.77], ["Ir", 11.53, -1.93, -5.77], ["Ir", 13.43, 0.0, -5.78], ["Ir", 5.79, -9.64, -3.85], ["Ir", 7.69, -7.7, -3.85], ["Ir", 9.62, -5.78, -3.85], ["Ir", 11.51, -3.87, -3.85], ["Ir", 13.44, -1.95, -3.85], ["Ir", 5.76, -11.54, -1.92], ["Ir", 7.69, -9.62, -1.92], ["Ir", 9.61, -7.7, -1.92], ["Ir", 11.53, -5.78, -1.92], ["Ir", 13.46, -3.86, -1.93], ["Ir", 15.37, -1.94, -1.91], ["Ir", 7.69, -11.53, 0.0], ["Ir", 9.61, -9.62, 0.0], ["Ir", 11.54, -7.69, 0.0], ["Ir", 13.46, -5.77, 0.0], ["Ir", 15.38, -3.87, 0.01], ["Ir", 7.69, -13.46, 1.92], ["Ir", 9.61, -11.54, 1.92], ["Ir", 11.53, -9.61, 1.92], ["Ir", 13.45, -7.69, 1.92], ["Ir", 15.38, -5.77, 1.92], ["Ir", 17.3, -3.84, 1.92], ["Ir", 13.47, -9.61, 3.84], ["Ir", 15.39, -7.69, 3.81], ["Ir", 17.28, -5.77, 3.81], ["Ir", 3.86, -5.79, -5.81], ["Ir", 5.76, -3.85, -5.77], ["Ir", 7.71, -1.94, -5.82], ["Ir", 3.87, -7.7, -3.84], ["Ir", 5.76, -5.77, -3.85], ["Ir", 7.69, -3.85, -3.85], ["Ir", 9.61, -1.93, -3.85], ["Ir", 11.54, -0.01, -3.85], ["Ir", 13.43, 1.93, -3.85], ["Ir", 5.77, -7.7, -1.93], ["Ir", 7.71, -5.8, -1.93], ["Ir", 9.61, -3.85, -1.92], ["Ir", 11.55, -1.97, -1.94], ["Ir", 13.41, -0.03, -1.91], ["Ir", 5.77, -9.61, -0.01], ["Ir", 7.7, -7.71, 0.0], ["Ir", 9.62, -5.77, 0.0], ["Ir", 11.53, -3.85, 0.0], ["Ir", 13.45, -1.94, 0.0], ["Ir", 15.37, -0.01, -0.01], ["Ir", 5.76, -11.51, 1.9], ["Ir", 7.69, -9.61, 1.92], ["Ir", 9.62, -7.69, 1.92], ["Ir", 11.54, -5.77, 1.92], ["Ir", 13.45, -3.85, 1.92], ["Ir", 15.39, -1.95, 1.92], ["Ir", 7.69, -11.53, 3.85], ["Ir", 9.61, -9.61, 3.84], ["Ir", 11.54, -7.69, 3.85], ["Ir", 13.45, -5.77, 3.84], ["Ir", 15.37, -3.85, 3.85], ["Ir", 13.48, -7.69, 5.75], ["Ir", 15.36, -5.74, 5.77], ["Ir", 17.29, -3.84, 5.74], ["Ir", 5.77, -13.45, 3.82], ["Ir", 3.87, -3.85, -3.88], ["Ir", 5.81, -1.91, -3.87], ["Ir", 7.71, -0.01, -3.9], ["Ir", 3.86, -5.79, -1.93], ["Ir", 5.79, -3.87, -1.92], ["Ir", 7.7, -1.91, -1.94], ["Ir", 9.63, -0.02, -1.93], ["Ir", 11.52, 1.92, -1.92], ["Ir", 13.44, 3.84, -1.94], ["Ir", 3.85, -7.69, -0.01], ["Ir", 5.79, -5.78, 0.02], ["Ir", 7.7, -3.87, 0.0], ["Ir", 9.59, -1.93, 0.0], ["Ir", 11.5, -0.03, 0.01], ["Ir", 13.44, 1.89, -0.01], ["Ir", 5.77, -7.7, 1.92], ["Ir", 7.71, -5.8, 1.91], ["Ir", 9.62, -3.85, 1.92], ["Ir", 11.53, -1.92, 1.92], ["Ir", 13.44, -0.05, 1.92], ["Ir", 5.77, -9.62, 3.84], ["Ir", 7.67, -7.68, 3.81], ["Ir", 9.62, -5.77, 3.84], ["Ir", 11.53, -3.82, 3.83], ["Ir", 13.45, -1.92, 3.85], ["Ir", 15.37, -0.01, 3.85], ["Ir", 5.74, -11.55, 5.75], ["Ir", 7.69, -9.6, 5.75], ["Ir", 9.6, -7.68, 5.74], ["Ir", 11.54, -5.75, 5.75], ["Ir", 13.46, -3.85, 5.77], ["Ir", 15.37, -1.92, 5.76], ["Ir", 13.47, -5.75, 7.69], ["Ir", 15.4, -3.8, 7.67], ["Ir", 1.9, -3.85, -1.91], ["Ir", 5.77, -0.02, -1.94], ["Ir", 3.84, -3.89, 0.0], ["Ir", 5.81, -1.93, 0.0], ["Ir", 7.68, -0.01, 0.02], ["Ir", 9.61, 1.93, 0.0], ["Ir", 11.55, 3.87, -0.02], ["Ir", 3.84, -5.79, 1.94], ["Ir", 5.79, -3.87, 1.92], ["Ir", 7.67, -1.97, 1.96], ["Ir", 9.59, -0.02, 1.93], ["Ir", 3.85, -7.69, 3.84], ["Ir", 5.76, -5.77, 3.85], ["Ir", 7.69, -3.86, 3.85], ["Ir", 9.61, -1.93, 3.85], ["Ir", 11.53, -0.02, 3.87], ["Ir", 5.78, -7.69, 5.77], ["Ir", 7.69, -5.74, 5.74], ["Ir", 9.61, -3.85, 5.77], ["Ir", 11.54, -1.95, 5.79], ["Ir", 5.74, -9.61, 7.68], ["Ir", 7.7, -7.68, 7.67], ["Ir", 9.59, -5.75, 7.69], ["Ir", 1.88, -1.9, 0.01], ["Ir", 5.79, 1.98, 0.04], ["Ir", 1.89, -3.87, 1.91], ["Ir", 5.8, 0.0, 1.94], ["Ir", 3.84, -3.87, 3.87], ["Ir", 3.85, -5.8, 5.79], ["Ir", 3.83, -7.66, 7.7], ["Ir", 7.7, -17.3, -1.92]]}, "run_times": ["relaxations with the learned potential PET-MAD, and not DFT, 4 runs (208 atoms): 30 to 34 s each on 4 vCPUs (AMD EPYC).", "PBEsol relaxation, in VASP, 4 runs (208 atoms): 1,807 to 3,988 s each on 32 vCPUs (AMD EPYC, Intel Xeon).", "r²SCAN single point with optical matrix elements, in VASP, 6 runs (208 atoms): 3,081 to 20,387 s each on 32 vCPUs (AMD EPYC, Intel Xeon).", "PBEsol single point with optical matrix elements, in VASP, 6 runs (208 atoms): 2,370 to 8,770 s each on 32 vCPUs (AMD EPYC, Intel Xeon).", "LDA single point with optical matrix elements, in VASP, 6 runs (208 atoms): 1,721 to 9,673 s each on 32 vCPUs (AMD EPYC, Intel Xeon)."]}